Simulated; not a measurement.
{"series": "Core levels of compounds of As, as free molecules", "what_changes": "the ligands", "about": "These values are gathered from the members' own records, and the series may have further members that aren't given here. A pair of members is compared in the methods that have both. The methods disagree on it if two put it in opposite orders, each by more than any stated margin, and it's otherwise too close to tell if one is within that margin. Signs are counted likewise. A percentage is null where the mean size is within the margin. Agreement between methods doesn't show that they're right.", "quantities": [{"quantity": "As 3d5/2 binding energy from the vacuum level, in eV", "methods_and_checks": ["Plane-wave PAW DFT in VASP 6.6.1, as the difference of total energies with and without a core hole, corrected on a surface for the hole's periodic images. Each functional takes the same structure, which r²SCAN+rVV10 in our DFT code relaxed, mostly from a learned potential's proposal. Each element's binding energies are tied to one measured line, so the functionals' agreement on their size shows little, and it's their changes between members that test them. The runs have a frozen core, and on our test molecules r²SCAN's 2p shifts of Al, Si, P and S were on average 6 to 7% larger than all-electron PySCF's, by up to 0.6 eV, and some metals' were off by as large a share or more. A small shift whose initial- and final-state parts nearly cancel can be off by a larger one. A member with unlike atoms of an element gives the sort that its note names. Unless the quantity names an element, that atom can be of another element from one member to the next, as the one that binds comes first. Outside metals each face has its own zero, its vacuum level, so a change of binding energy between faces includes that of their potentials, and spectra wouldn't show it as it stands. Members can differ in their site and coverage, and their own records have the known errors."], "members": [{"member": "AsH3", "note": "3d5/2 of As bonded to 3 H; its sort is unchecked against measurements", "r²SCAN": 48.95, "HSE06": 48.95, "RPBE": 48.92, "PBEsol": 48.9}, {"member": "AsCl3", "note": "3d5/2 of As bonded to 3 Cl; its sort is unchecked against measurements", "r²SCAN": 51.48, "HSE06": 51.6, "RPBE": 51.24, "PBEsol": 51.28}, {"member": "AsMe3", "note": "3d5/2 of As bonded to 3 C; its sort is unchecked against measurements", "r²SCAN": 47.71, "HSE06": 47.75, "RPBE": 47.68, "PBEsol": 47.73}, {"member": "AsH2(tBu)", "note": "3d5/2 of As bonded to 2 H and C; its sort is unchecked against measurements", "r²SCAN": 47.93, "HSE06": 47.96, "RPBE": 47.9, "PBEsol": 47.91}, {"member": "AsEt3", "note": "3d5/2 of As bonded to 3 C; its sort is unchecked against measurements", "r²SCAN": 47.22, "HSE06": 47.28, "RPBE": 47.2, "PBEsol": 47.24}, {"member": "As(OEt)3", "note": "3d5/2 of As bonded to 3 O; its sort is unchecked against measurements", "r²SCAN": 49.51, "HSE06": 49.63, "RPBE": 49.29, "PBEsol": 49.33}, {"member": "As(NMe2)3", "note": "3d5/2 of As bonded to 3 N; its sort is unchecked against measurements", "r²SCAN": 48.11, "HSE06": 48.22, "RPBE": 48.0, "PBEsol": 48.01}], "agreement": {"margin": 0.1, "all methods": {"on_each_member's_sign": {"agree": 7, "disagree": 0}, "on_each_pair's_order": {"agree": 20, "disagree": 0, "too_close_to_tell": 1}}, "HSE06 against r²SCAN": {"on_each_member's_sign": {"agree": 7, "disagree": 0}, "on_each_pair's_order": {"agree": 21, "disagree": 0}, "mean_difference": 0.0686, "mean_absolute_difference_as_percent_of_the_mean_size": 0.1, "mean_absolute_difference_in_changes_between_members_as_percent_of_their_mean_size": 3.5}, "RPBE against r²SCAN": {"on_each_member's_sign": {"agree": 7, "disagree": 0}, "on_each_pair's_order": {"agree": 20, "disagree": 0, "too_close_to_tell": 1}, "mean_difference": -0.0971, "mean_absolute_difference_as_percent_of_the_mean_size": 0.2, "mean_absolute_difference_in_changes_between_members_as_percent_of_their_mean_size": 6.4}, "PBEsol against r²SCAN": {"on_each_member's_sign": {"agree": 7, "disagree": 0}, "on_each_pair's_order": {"agree": 20, "disagree": 0, "too_close_to_tell": 1}, "mean_difference": -0.0729, "mean_absolute_difference_as_percent_of_the_mean_size": 0.2, "mean_absolute_difference_in_changes_between_members_as_percent_of_their_mean_size": 6.6}}}, {"quantity": "C 1s binding energy from the vacuum level, in eV", "methods_and_checks": ["Plane-wave PAW DFT in VASP 6.6.1, as the difference of total energies with and without a core hole, corrected on a surface for the hole's periodic images. Each functional takes the same structure, which r²SCAN+rVV10 in our DFT code relaxed, mostly from a learned potential's proposal. Each element's binding energies are tied to one measured line, so the functionals' agreement on their size shows little, and it's their changes between members that test them. The runs have a frozen core, and on our test molecules r²SCAN's 2p shifts of Al, Si, P and S were on average 6 to 7% larger than all-electron PySCF's, by up to 0.6 eV, and some metals' were off by as large a share or more. A small shift whose initial- and final-state parts nearly cancel can be off by a larger one. A member with unlike atoms of an element gives the sort that its note names. Unless the quantity names an element, that atom can be of another element from one member to the next, as the one that binds comes first. Outside metals each face has its own zero, its vacuum level, so a change of binding energy between faces includes that of their potentials, and spectra wouldn't show it as it stands. Members can differ in their site and coverage, and their own records have the known errors."], "members": [{"member": "AsMe3", "note": "1s of C bonded to 3 H and As; its sort is unchecked against measurements", "r²SCAN": 290.08, "HSE06": 290.09, "RPBE": 290.03, "PBEsol": 290.13}, {"member": "AsH2(tBu)", "note": "1s of C bonded to 3 H and C; its sort is unchecked against measurements", "r²SCAN": 290.5, "HSE06": 290.51, "RPBE": 290.46, "PBEsol": 290.53}, {"member": "AsEt3", "note": "1s of C bonded to 3 H and C; its sort is unchecked against measurements", "r²SCAN": 290.46, "HSE06": 290.47, "RPBE": 290.41, "PBEsol": 290.48}, {"member": "As(OEt)3", "note": "1s of C bonded to 3 H and C; its sort is unchecked against measurements", "r²SCAN": 290.57, "HSE06": 290.57, "RPBE": 290.52, "PBEsol": 290.59}, {"member": "As(NMe2)3", "note": "1s of C bonded to 3 H and N; its sort is unchecked against measurements", "r²SCAN": 290.9, "HSE06": 290.91, "RPBE": 290.81, "PBEsol": 290.88}], "agreement": {"margin": 0.1, "all methods": {"on_each_member's_sign": {"agree": 5, "disagree": 0}, "on_each_pair's_order": {"agree": 7, "disagree": 0, "too_close_to_tell": 3}}, "HSE06 against r²SCAN": {"on_each_member's_sign": {"agree": 5, "disagree": 0}, "on_each_pair's_order": {"agree": 7, "disagree": 0, "too_close_to_tell": 3}, "mean_difference": 0.008, "mean_absolute_difference_as_percent_of_the_mean_size": 0.0, "mean_absolute_difference_in_changes_between_members_as_percent_of_their_mean_size": 1.1}, "RPBE against r²SCAN": {"on_each_member's_sign": {"agree": 5, "disagree": 0}, "on_each_pair's_order": {"agree": 8, "disagree": 0, "too_close_to_tell": 2}, "mean_difference": -0.056, "mean_absolute_difference_as_percent_of_the_mean_size": 0.0, "mean_absolute_difference_in_changes_between_members_as_percent_of_their_mean_size": 5.7}, "PBEsol against r²SCAN": {"on_each_member's_sign": {"agree": 5, "disagree": 0}, "on_each_pair's_order": {"agree": 8, "disagree": 0, "too_close_to_tell": 2}, "mean_difference": 0.02, "mean_absolute_difference_as_percent_of_the_mean_size": 0.0, "mean_absolute_difference_in_changes_between_members_as_percent_of_their_mean_size": 8.6}}}]}